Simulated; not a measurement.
{"formula": "CdZn4Se4S", "space_group": "Imm2", "property": "point defect", "of": {"defect": "F on Se's site", "site": ["Se", "4d", 0, 0.3016, 0.2743]}, "method": {"name": "HSE06 supercell at one k-point, with the atoms held where r²SCAN left them after a search in PBEsol, and corrected for its size", "program": "VASP 6.6.1, with our DFT code for the band gap and the permittivities, and pydefect 0.10.1 for the correction", "known_error": "Twenty donors' levels were 0.13 eV from measured ones on average, but the eight deeper than 0.1 eV were 0.3 off and the worst 1.2."}, "notes": ["Only the nearest neighbours are listed, so longer bonds may be left out.", "The remaining notes are on the crystal's structure and ground state.", "The gap in r²SCAN is typically 20 to 30% too narrow, by our tests."], "structure": {"cell": {"a": 4.03, "b": 20.11, "c": 5.722}, "sites": [["Cd", "2a", 0, 0, 0], ["Zn", "4d", 0, 0.203, 0.0213], ["Zn", "4d", 0, 0.4007, 0.0198], ["Se", "4d", 0, 0.105, 0.2758], ["Se", "4d", 0, 0.3016, 0.2743], ["S", "2b", 0, 0.5, 0.2309]], "relaxed_in": "r²SCAN", "starting_structure": "a calculated one from the Materials Project"}, "values": {"host_band_gap_eV": 2.3, "stable_charges": [1, -1], "transition_levels": [{"charges": "+1/-1", "above_valence_band_eV": 2.17, "below_conduction_band_eV": 0.13}]}, "ground_state": {"method": "r²SCAN", "program": "our DFT code", "energy_above_hull_meV_per_atom": 13, "magnetic_order": "none"}, "notes_on_the_results": {"notes": ["Charges from +1 to −1 were calculated, in a supercell of 50 atoms whose images lie 9.9 Å apart. There, at one mean-value k-point, away from Γ, VASP relaxed 13 defect structures with PBEsol, and then, with r²SCAN, the best at each charge that the defect held. A relaxation stops, often at its first step in the second functional, once it is predicted to gain under 4 meV more in the first or 8 meV in the second, and that gain is counted. One that runs out of steps may have up to 50 meV left. The size correction (after Kumagai and Oba) uses a static permittivity of 9.5. Of two sites it is on the one that is lowest at a charge of +1, by 0.25 eV in PBEsol. Its other charges were started only there, and on another site its levels may differ.", "VASP then ran HSE06 on three of the defect's structures and on the perfect cell, with the atoms held. Those are the states that were stable in r²SCAN or might become so, and the hybrid hasn't tested any other charge. The valence-band top is the perfect cell's highest level, moved by r²SCAN's step from its k-point to the true top, and the gap of 2.3 eV is HSE06's by our DFT code.", "As the Fermi level rises through the gap, the defect's charge goes from +1 to −1. (+1/−1) lies 2.17 eV above the valence-band top and 0.13 eV below the conduction-band bottom. It takes more than one electron at once (negative U), and there the charge 0 lies 0.11 eV higher by a hydrogen-like estimate.", "Counting from the valence-band top, the study from r²SCAN's energies, in the same gap, has (+1/−1) at 2.03 eV.", "At a charge of +1, it has 2 Zn at 2.02 Å, where Se had 4 Zn at 2.46 Å (of which 2 Zn are now 3.38 to 3.50 Å away), and lies 0.7 Å off the site. At a charge of −1, it has 2 Zn at 2.00 Å, where Se had 4 Zn at 2.46 Å (of which 2 Zn are now 2.96 Å away), and lies 1.2 Å off the site, and 2 Zn atoms have moved 0.7 to 0.8 Å towards the defect's site."]}, "run_times": {"this_property": ["Our DFT code, r²SCAN single point (10 atoms, 40 k-points): 6 s on 4 vCPUs (AMD EPYC 9R45).", "Our DFT code, HSE06 single point (10 atoms, 48 k-points): 54 s on 16 vCPUs (Intel Xeon).", "Our DFT code, r²SCAN single point with band energies (10 atoms, 100 k-points, bands at 4 k-points): 33 s on 4 vCPUs (Intel Xeon Platinum 8259CL).", "Our DFT code, r²SCAN DFPT Γ-point phonons, permittivity and Born charges with their ground state (10 atoms, 60 k-points, 405-point k-mesh for the density and further k-points of its own for the field's response): 6.5 min on 4 vCPUs (Intel Xeon 6975P-C).", "pydefect, finite-size charge corrections, 14 runs: 2 to 3 s each on 4 vCPUs (AMD EPYC), summing to 38 s.", "Its runs, timed or not, include those on the perfect crystal, and the semilocal search for the defect's structures."]}}